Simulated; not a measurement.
{"material": "amorphous La₅₆Si₄₄ oxynitride with 30% N", "family": "silicate, aluminate and oxynitride glasses", "design": {"Al": 0, "Mg": 0, "Sr": 0, "La": 56, "Y": 0, "Sc": 0, "Ta": 0, "Ti": 0, "nitrogen": 30}, "nominal_atomic_percent": {"La": 22.44, "Si": 17.63, "O": 41.95, "N": 17.98}, "method": "A learned potential (a NEP fitted to r²SCAN) cooled 16 melts of about 401 atoms from 3730 K at 7 K/ps in LAMMPS. Anions were kept from pairing in the melts, and any percentage of N in the name is of the anions. The densities and neighbours are the potential's, at 300 K, over the 16 that stayed amorphous. The mean coordination counts the anions around a cation, which lie within 3.2 Å of La and 2.1 Å of Si, or 0.1 Å more for nitrogen. The neighbours are counted in the same way. The rest are means over small cells, which the potential quenched faster. r²SCAN in the DFT code relaxed the atoms without spin, in a cell whose volume the potential had set, and HSE06 was run on the result. A gap lies between a cell's highest filled and lowest empty levels at Γ, so tail and defect states count. The formation energy is from the elements' crystals and O₂ and N₂ molecules, with no correction. The quench is many orders of magnitude faster than any real melt's, and the glass has no hydrogen or pores, so a deposited film may be denser or lighter. This composition may crystallise, unmix or lose nitrogen when it is really melted.", "check_against_measurements": {"summary": "This method's density was compared with 56 measurements on bulk silicate, aluminate and oxynitride glasses, of which 23 were new after the potential's last refit. It was 4% low on average and 11% low at worst, in the only glass with Ta, and a change between two glasses was off by 3.7% (root mean square). Only one glass had Ti, and every one with nitrogen also had Mg, Sr, Sc, Y or La. The number density is the same quantity over the known mean mass, so it has the same errors. No deposited film was compared, and nor was any gap, formation energy or coordination number.", "properties": {"density": {"bar": "met", "least_change_taken_as_resolved": "8%"}, "number density": {"bar": "met", "least_change_taken_as_resolved": "8%"}}}, "density_g_per_cm3": {"mean": 5.061, "standard_error": 0.007}, "atoms_per_nm3": {"mean": 67.204, "standard_error": 0.083}, "mean_coordination": {"mean": 5.72, "standard_error": 0.014}, "formation_energy_ev_per_atom": {"mean": -2.799, "standard_error": 0.009}, "r2scan_gap_ev": {"mean": 3.202, "standard_error": 0.106}, "hse06_gap_ev": {"mean": 4.103, "standard_error": 0.12}, "each_glass_density_g_per_cm3": [5.08, 5.065, 5.082, 5.032, 5.053, 5.009, 5.079, 5.054, 5.076, 5.098, 5.022, 5.036, 5.055, 5.045, 5.09, 5.095], "neighbours": {"La": {"O": {"number": 5.247, "distance_angstrom": 2.566}, "N": {"number": 1.824, "distance_angstrom": 2.685}}, "Si": {"O": {"number": 2.109, "distance_angstrom": 1.659}, "N": {"number": 1.891, "distance_angstrom": 1.72}}}, "small_cells": {"asked": 6, "relaxed": 6, "with_hse06": 6, "whose_relaxation_ended_early": 0, "with_crystalline_order": 0}, "run_times": ["a learned potential's quench at 7 K/ps in LAMMPS, 4 melts to a run, 4 runs (399 to 402 atoms): 3,581 to 3,732 s each on 4 vCPUs (AMD EPYC).", "a learned potential's quench of 6 small cells in LAMMPS (80 atoms): 233 s on 4 vCPUs (AMD EPYC).", "r²SCAN relaxation, 6 runs (80 to 82 atoms): 37 to 78 s each on 16 vCPUs (AMD EPYC, Intel Xeon).", "r²SCAN single point, 6 runs (80 to 82 atoms): 9 to 21 s each on 16 vCPUs (AMD EPYC).", "HSE06 single point, 6 runs (80 to 82 atoms): 62 to 245 s each on 16 vCPUs (AMD EPYC, Intel Xeon)."]}